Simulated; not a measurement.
{"formula": "MgZnSe2", "space_group": "Pmn2_1", "property": "band gap under pressure", "method": {"name": "r²SCAN+rVV10, from cells of slightly less and more volume with the shape and atoms relaxed, at 0 K", "program": "dft", "known_error": "In our tests of r²SCAN on nine mostly stiff crystals without moments, the gap's dE/d ln V was on average 1.0 eV from the measured one and its dE/dP 7 meV per GPa, though a soft crystal's error per GPa can be many times that."}, "notes": ["The remaining notes are on the crystal's structure and ground state.", "The gap in r²SCAN+rVV10 is typically 20 to 30% too narrow, by our tests."], "structure": {"cell": {"a": 4.079, "b": 7.131, "c": 6.657}, "sites": [["Mg", "2a", 0, 0.0864, 0], ["Zn", "2a", 0, 0.4209, 0.499], ["Se", "2a", 0, 0.0958, 0.6168], ["Se", "2a", 0, 0.4262, 0.129]], "relaxed_in": "r²SCAN+rVV10", "starting_structure": "a calculated one from the Alexandria database"}, "values": {"gap_slope_with_pressure_meV_per_GPa": 75.7, "gap_slope_with_log_volume_eV": -4.41, "least_direct_gap_slope_with_log_volume_eV": -4.41, "hydrostatic_bulk_modulus_GPa": 58.3}, "ground_state": {"method": "r²SCAN+rVV10", "program": "dft", "energy_above_hull_meV_per_atom": 27, "band_gap_eV": 2.5, "magnetic_order": "none"}, "notes_on_the_results": {"notes": ["With 2% less and more volume (steps of 0.02 in ln V), and the shape and atoms relaxed, the pressure changes by +1.21 and −1.12 GPa, which is a bulk modulus of 58.3 GPa. Each 1% of volume changes a by 0.35%, b by 0.32% and c by 0.33%.", "The r²SCAN+rVV10 gap changes by +89 meV when squeezed and by −87 meV when stretched, so dE/d ln V is −4.41 eV and dE/dP is 75.7 meV per GPa.", "The gap stays direct, so the least direct gap has nearly the same slope."]}, "run_times": {"this_property": ["r²SCAN+rVV10 relaxation in a fixed cell, 8 runs (8 atoms, 192 k-points): from 7 s (1 step) to 19 s (4 steps) on 16 vCPUs, summing to 97 s.", "r²SCAN+rVV10 single point with band energies, 3 runs (8 atoms, 54 k-points, bands at 54 k-points): 14 to 15 s each on 4 vCPUs (AMD EPYC), summing to 44 s.", "Together these used 29 vCPU-minutes."]}}